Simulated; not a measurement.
{"property": "core-level binding energies and their shifts (XPS)", "surface": "α-cristobalite SiO₂(101) with 4.9 single silanols per nm²", "species": "SiH2(NEt2)2 (bis(diethylamino)silane), adsorbed whole. No atom of it is within bonding distance of the surface. It accepts 2 hydrogen bonds.", "structure_from": "r²SCAN+rVV10 in our DFT code relaxed it, after a search with a learned potential. It's the lowest structure found in which the adsorbate stays whole, and its reactions, which may lead lower, weren't searched for. In that functional it lies at -1.04 eV from the clean slab and the free adsorbate.", "series": ["Core levels after adsorption of the disubstituted silanes, SiH2X2, on α-cristobalite SiO₂(101) with 4.9 single silanols per nm², changing the group X", "Core levels after adsorption of SiH2(NEt2)2 on hydroxylated crystalline oxides, changing the oxide", "Core levels after adsorption of SiH2(NEt2)2 on hydroxylated SiO₂, changing its form and face", "Core levels after adsorption of SiH2(NEt2)2 on the metals, nitrides and oxides that meet in selective deposition, changing the surface", "Core levels after adsorption of SiH2(NEt2)2 on α-cristobalite SiO₂(101), changing how the surface is ended"], "slab": "The slab was cut from the bulk crystal, with two sheets of tetrahedra. Its lowest layers are held at the bulk's places, and their cut bonds are capped with H. Its top was annealed with the learned potential PET-MAD-S 1.6, and r²SCAN+rVV10 then chose among several forms. Here its cell has 64 O, 33 Si, 38 H, 8 C and 2 N in all, on 1.63 nm², which makes 0.61 of the added species per nm².", "definition": "A binding energy is the energy that takes one electron out of that atom's core shell, with the other electrons relaxed and the nuclei held, as in the main line of an X-ray photoelectron spectrum (XPS). It counts from the clean face's vacuum level, with the substrate's own lines held where they are on the clean face, as spectra are aligned in practice. A measured spectrum counts from the sample's Fermi level, and so lies several eV lower, so it's the distances between the lines here, the substrate's included, that compare with one. A shift is this line less the other, so that a positive one is a higher binding energy. Its initial-state part is the change in the depth of the shell's Kohn–Sham level without a hole, and its final-state part is the rest, which is negative where the hole is better screened. Satellites, multiplets and vibrations are left out.", "method": "Plane-wave PAW DFT in VASP 6.6.1, in r²SCAN, HSE06 and PBEsol, all on that one structure, with a cutoff of 450 eV, real-space projectors, Gaussian smearing of 0.05 eV, the Γ point, and the Coulomb kernel cut off across the vacuum. The PAW files are O, Si_GW, H, C and N_GW. Each energy is the difference of two self-consistent total energies, with and without the hole (ΔSCF). The hole is spherical and has no spin, and the rest of the core is frozen. The runs have no spin. The electron leaves the slab. Our own classical correction turns the thin slab, with a hole in every cell, into a thick solid with one hole. It treats the hole as a charge in a layered dielectric (after Komsa and Pasquarello, Phys. Rev. Lett. 110, 095505, 2013), whose permittivity is the slab's own answer to a field in r²SCAN. With a hole the bands' fillings are held, with few or no empty bands, so VASP's warnings of too few bands and of their order are expected. The energy is minimised until a step gains under 3 meV, or for at most 16 steps (twice, if those still gain over 30), in PBEsol from the ground state's orbitals, and then in each other functional from the last one's. That aims at the state which grows out of the ground state, though where the hole pulls an empty level down, electrons can drift into it. Charges are Bader's, from critic2, and count the hole's own. They're only a rough guide to a shift, since a hole makes its atom's basin swell, and the border between two atoms of one element moves easily. So a species' gain of Bader electrons overstates what the hole draws from the slab, most of all where its atom is bonded to the surface. A bond here is a distance within about 0.4 Å of the sum of two covalent radii.", "scale": "The calculation gives only differences, so each functional is made to match one measured line of each element, which no shift depends on: Si 2p3/2 at 107.1 eV in SiH4 gas (our estimate from the 107.3 eV that Ozaki et al., 2016 give for Si 2p, which we take for the doublet's centre); N 1s at 405.52 eV in NH3 gas (as given by Jana and Herbert, 2023); C 1s at 290.84 eV in CH4 gas (as given by Wang and Chong, 2025); O 1s at 539.9 eV in H2O gas (as given by Ozaki et al., 2016).", "known_errors": "Our lab check was on OH, water and small molecules on oxides, half of them on TiO₂. r²SCAN missed 14 measured shifts between two lines of one element in one sample by 0.30 eV on average, or 11% of their mean size (HSE06 by 0.31 eV and PBEsol by 0.29 eV), and by 1.1 at most, and had the right sign in 14 of the 14 of 0.2 eV or more. It missed 4 distances between lines of unlike elements by 0.34 eV on average, or 0.16% (HSE06 by 0.26 eV and PBEsol by 0.53 eV), and by 0.5 at most. That met our own marks. It had no case like this one, with such a species on this sort of substrate, so these values' errors may be larger. On the molecules by which we chose the PAW files, r²SCAN's shifts differed on average from those of all-electron PySCF, whose whole core relaxes, by 0.18 eV for Si (7%; 6 molecules; 0.11 eV in the final-state part alone), 0.04 eV for N (1%; 8 molecules; 0.02 eV in the final-state part alone), 0.05 eV for C (1%; 10 molecules; 0.03 eV in the final-state part alone) and 0.03 eV for O (2%; 8 molecules; 0.05 eV in the final-state part alone). In tests on a few insulators and semiconductors, a line moved by 0.03 eV on average and 0.16 at most with the holes twice as far apart, at the same coverage (21 holes, in PBEsol); by 0.03 eV on average and 0.10 at most with a thicker slab (9 holes, in PBEsol); by 0.01 eV on average and 0.08 at most with a finer k-mesh (15 holes, in PBEsol); by 0.03 eV on average and 0.13 at most with a cutoff of 600 eV and exact projectors (9 holes, in r²SCAN). Between our thin slabs of one compound, the distance of the substrate's own lines from each other varies by up to about 0.4 eV (0.7 in SrTiO₃). No shift of a surface species from a free molecule was checked against measurements, and such a one also has the error of the face's vacuum level. The lines are for this coverage, and include the field of the species in the other cells. In three PBEsol tests outside metals, a quarter of the coverage moved a line by 0.14 to 0.37 eV, or 14 to 27% of the species' change to the vacuum level. A line also depends on its structure: bonds 0.02 Å shorter moved one molecule's Hf 4f by 0.22 eV.", "substrate": {"about": "Its own lines are of a hole on one atom near the clean slab's middle, which is only 4 Å under its outermost atoms, moved by their initial-state shifts to the mean of that element's atoms there.", "binding_energy_eV": {"Si 2p3/2": {"r²SCAN": 108.64, "HSE06": 108.69, "PBEsol": 108.4}, "O 1s": {"r²SCAN": 537.97, "HSE06": 537.95, "PBEsol": 537.94}}, "electronic_permittivity_in_the_slab's_middle_in_r²SCAN": 2.2, "change_of_the_vacuum_level_from_the_clean_face's_in_r²SCAN_eV": -0.86}, "lines": [{"line": "Si 2p3/2", "atom": "Si1", "which_is": "Si in SiH2(NEt2)2 (which has no bond to the surface), bonded to 2 H and 2 N", "atoms_like_it_with_itself": 1, "bond_lengths_ang": {"H": [1.48, 1.48], "N": [1.74, 1.74]}, "height_over_the_clean_face's_outermost_heavy_atom_ang": 1.3, "binding_energy_eV": {"r²SCAN": 106.59, "HSE06": 106.64, "PBEsol": 106.5}, "shifts": [{"from": "the substrate's own line", "eV": {"r²SCAN": -2.06, "HSE06": -2.05, "PBEsol": -1.9}, "initial-state_part_in_r²SCAN_eV": -1.5, "final-state_part_in_r²SCAN_eV": -0.56}, {"from": "free SiH2(NEt2)2's Si bonded to 2 H and 2 N", "eV": {"r²SCAN": 0.47, "HSE06": 0.48, "PBEsol": 0.44}, "initial-state_part_in_r²SCAN_eV": 1.17, "final-state_part_in_r²SCAN_eV": -0.7}], "in_r²SCAN": {"bader_charge_without_and_with_the_hole_e": [2.84, 2.36], "species'_gain_of_bader_electrons_with_the_hole": 0.08, "correction_for_the_hole's_images_already_included_eV": 2.25}}, {"line": "N 1s", "atom": "N2", "which_is": "N in SiH2(NEt2)2 (which has no bond to the surface), bonded to 2 C and Si", "atoms_like_it_with_itself": 2, "bond_lengths_ang": {"C": [1.47, 1.47], "Si": [1.74]}, "hydrogen_bonds": ["accepted from O, 1.93 Å from the H"], "height_over_the_clean_face's_outermost_heavy_atom_ang": 2.0, "binding_energy_eV": {"r²SCAN": 404.21, "HSE06": 404.25, "PBEsol": 404.35}, "shifts": [{"from": "free SiH2(NEt2)2's N bonded to 2 C and Si", "eV": {"r²SCAN": 0.67, "HSE06": 0.68, "PBEsol": 0.65}, "initial-state_part_in_r²SCAN_eV": 1.41, "final-state_part_in_r²SCAN_eV": -0.74}], "in_r²SCAN": {"bader_charge_without_and_with_the_hole_e": [-1.55, -1.34], "species'_gain_of_bader_electrons_with_the_hole": 0.09, "correction_for_the_hole's_images_already_included_eV": 2.29}}, {"line": "C 1s", "atom": "C3", "which_is": "C in SiH2(NEt2)2 (which has no bond to the surface), bonded to 2 H, N and C", "atoms_like_it_with_itself": 4, "bond_lengths_ang": {"H": [1.09, 1.09], "N": [1.47], "C": [1.52]}, "height_over_the_clean_face's_outermost_heavy_atom_ang": 3.0, "binding_energy_eV": {"r²SCAN": 291.6, "HSE06": 291.64, "PBEsol": 291.59}, "shifts": [{"from": "free SiH2(NEt2)2's C bonded to 2 H, N and C", "eV": {"r²SCAN": 0.44, "HSE06": 0.44, "PBEsol": 0.41}, "initial-state_part_in_r²SCAN_eV": 1.0, "final-state_part_in_r²SCAN_eV": -0.56}], "in_r²SCAN": {"bader_charge_without_and_with_the_hole_e": [0.37, -0.75], "species'_gain_of_bader_electrons_with_the_hole": 0.06, "range_of_the_like_atoms'_initial-state_shifts_from_this_one_eV": [-0.16, 0.09], "correction_for_the_hole's_images_already_included_eV": 2.36}}, {"line": "C 1s", "atom": "C4", "which_is": "C in SiH2(NEt2)2 (which has no bond to the surface), bonded to 3 H and C", "atoms_like_it_with_itself": 4, "bond_lengths_ang": {"H": [1.09, 1.09, 1.09], "C": [1.52]}, "height_over_the_clean_face's_outermost_heavy_atom_ang": 2.8, "binding_energy_eV": {"r²SCAN": 290.58, "HSE06": 290.59, "PBEsol": 290.57}, "shifts": [{"from": "free SiH2(NEt2)2's C bonded to 3 H and C", "eV": {"r²SCAN": 0.37, "HSE06": 0.37, "PBEsol": 0.34}, "initial-state_part_in_r²SCAN_eV": 0.87, "final-state_part_in_r²SCAN_eV": -0.5}], "in_r²SCAN": {"bader_charge_without_and_with_the_hole_e": [-0.04, -1.09], "species'_gain_of_bader_electrons_with_the_hole": 0.05, "range_of_the_like_atoms'_initial-state_shifts_from_this_one_eV": [-0.19, 0.23], "correction_for_the_hole's_images_already_included_eV": 2.33}}], "agreement_of_the_functionals": {"shifts_whose_sign_they_agree_on": 5, "shifts_whose_sign_they_disagree_on": 0, "their_mean_span": "0.06 eV, or 7% of the shifts' mean size"}, "clean_face's_top_atoms'_binding_energies_in_r²SCAN_eV": ["Si bonded to 4 O, 1.4 Å deep: 108.74", "Si bonded to 4 O, 1.8 Å deep: 108.64", "Si bonded to 4 O, 2.3 Å deep: 108.73", "Si bonded to 4 O, 2.9 Å deep: 108.63"], "structure": {"about": "In Å, with z along the outward normal. The atoms with lines are numbered, and the rest of the species and the slab's nearest atoms follow.", "cell_ang": [[12.857, 0.0, 0.0], [-2.052, 12.692, 0.0], [0.0, 0.0, 24.0]], "atoms": ["Si1 0.00 0.00 0.00", "N2 1.59 0.18 0.67", "C3 -2.27 -0.04 1.64", "C4 -2.22 -3.05 1.46", "H -0.49 1.38 -0.24", "H 0.26 -0.83 -1.19", "C 1.91 0.48 3.15", "C 1.83 1.12 1.77", "C 2.52 -0.97 0.62", "C 3.98 -0.55 0.48", "H 1.04 -0.15 3.34", "H 2.80 -0.14 3.25", "H 1.96 1.25 3.92", "H 1.03 1.86 1.75", "H 2.76 1.68 1.57", "H 2.40 -1.61 1.50", "H 2.24 -1.57 -0.25", "H 4.33 -0.02 1.37", "H 4.12 0.10 -0.38", "H 4.60 -1.43 0.34", "C -1.86 0.27 3.07", "N -1.30 -0.80 0.84", "C -0.99 -2.16 1.32", "H -0.97 0.90 3.09", "H -1.65 -0.64 3.63", "H -2.66 0.80 3.58", "H -3.22 -0.58 1.64", "H -2.46 0.90 1.10", "H -0.31 -2.61 0.59", "H -0.45 -2.12 2.28", "H -2.87 -2.72 2.27", "H -2.80 -3.08 0.54", "H -1.90 -4.07 1.69", "H -2.47 -1.06 -0.55", "H 2.15 1.24 -0.83", "H -6.75 1.00 -1.21", "H -1.97 -4.57 -1.28", "O 2.06 -2.72 -2.62", "O -6.47 -1.45 -1.63", "O -3.20 -1.10 -1.22", "O -2.87 -4.73 -1.59", "O 0.45 -4.41 -1.28", "O 2.38 1.78 -1.63", "O -1.67 0.55 -2.65", "O 0.83 0.62 -3.51", "O -6.78 1.96 -1.23", "O -0.53 -2.83 -3.07", "O 3.16 -0.34 -3.08", "H -5.56 -1.48 -1.31", "Si 0.78 -3.70 -2.71", "O -0.47 2.84 -3.24", "Si -0.63 1.29 -3.64", "Si 2.32 1.05 -3.07", "H 0.73 -5.32 -1.18", "Si 3.09 -1.88 -3.55", "Si -2.94 -0.47 -2.68"]}, "run_times": ["the ground state of a slab in VASP, in PBEsol and then r²SCAN and then HSE06, with its answer to a field (145 atoms): 1,521 s on 16 vCPUs (AMD EPYC).", "a core hole of a slab in VASP, in PBEsol and then r²SCAN and then HSE06, 4 runs (145 atoms): 761 to 954 s each on 16 vCPUs (AMD EPYC)."]}